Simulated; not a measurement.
{"formula": "CsEr2Cu3S5", "space_group": "Cmcm", "property": "electric field gradients and quadrupole couplings", "method": {"name": "r²SCAN", "program": "our DFT code", "known_error": "In our tests on 74 crystals, 83 quadrupole couplings of various elements lay typically 10% from the measured ones, and within 25% four times in five, though small ones can be far off."}, "notes": ["The gradients are for atoms at rest. Vzz is the tensor's principal value of largest size. A coupling is the size of eQVzz/h, for the isotope's tabulated quadrupole moment Q (Stone, IAEA, INDC(NDS)-0833, 2021). A site's number counts its element's sites in the structure's order.", "Any hyperfine field from the 4f moments of Er is left out.", "The remaining notes are on the crystal's structure and ground state.", "Er is calculated as trivalent, with its 4f electrons held in the core, so their moment and levels are left out. Its PAW file is pslibrary's, regenerated with an added f projector that was set by agreement with VASP.", "r²SCAN puts Cu's and Ag's filled d levels too high, so such a compound's gap is typically 0.6 to 1.1 eV too narrow, and can close."], "caution": "Some of these results are doubtful; see the notes after them.", "structure": {"cell": {"a": 3.925, "b": 13.977, "c": 16.665}, "sites": [["Cs", "4c", 0, 0.0634, 0.25], ["Er", "8f", 0, 0.1929, 0.5921], ["Cu", "4c", 0, 0.3445, 0.25], ["Cu", "8f", 0, 0.4173, 0.5364], ["S", "4c", 0, 0.7692, 0.25], ["S", "8f", 0, 0.1695, 0.0676], ["S", "8f", 0, 0.4366, 0.1084]], "relaxed_in": "r²SCAN", "starting_structure": "a measured one from the Crystallography Open Database"}, "values": {"sites": {"Cs": {"Vzz_1e21_V_per_m2": 10.1, "asymmetry": 0.57, "isotope": "133Cs", "quadrupole_coupling_size_MHz": 0.839, "highest_NQR_line_MHz": 0.174}, "Er": {"Vzz_1e21_V_per_m2": null}, "Cu1": {"Vzz_1e21_V_per_m2": -8.05, "asymmetry": 0.26, "Vzz_axis": "along a", "isotope": "63Cu", "quadrupole_coupling_size_MHz": 42.8, "highest_NQR_line_MHz": 21.6}, "Cu2": {"Vzz_1e21_V_per_m2": 0.96, "asymmetry": 0.49, "Vzz_axis": "at 62° to its shortest bond (to S)", "isotope": "63Cu", "quadrupole_coupling_size_MHz": 5.1, "highest_NQR_line_MHz": 2.65}, "S1": {"Vzz_1e21_V_per_m2": 4.56, "asymmetry": 0.57, "isotope": "33S", "quadrupole_coupling_size_MHz": 7.65, "highest_NQR_line_MHz": 4.03}, "S2": {"Vzz_1e21_V_per_m2": -5.38, "asymmetry": 0.93, "isotope": "33S", "quadrupole_coupling_size_MHz": 9.03, "highest_NQR_line_MHz": 5.12}, "S3": {"Vzz_1e21_V_per_m2": 8.05, "asymmetry": 0.52, "isotope": "33S", "quadrupole_coupling_size_MHz": 13.5, "highest_NQR_line_MHz": 7.04}}}, "ground_state": {"method": "r²SCAN", "program": "our DFT code", "energy_above_hull_meV_per_atom": 0, "magnetic_order_without_4f_moments": "none"}, "notes_on_the_results": {"notes": ["In 10²¹ V/m², Vzz comes out as −4.74 (asymmetry 0.68) at Er. That isn't given as a value, since the 4f electrons are frozen as a round shell, which leaves out their own gradient.", "By Löwdin's projections, Cu1's d orbitals hold 9.79 electrons, and dxy + dx²−y² − (dxz + dyz)/2 − dz² is +0.04, with z along the axis of Vzz; Cu2's d orbitals hold 9.80 electrons, and dxy + dx²−y² − (dxz + dyz)/2 − dz² is 0.00, with z along the axis of Vzz. These counts move charge from anions to cations, so they compare only between sites with like neighbours, and to about 0.03 electron. A positive imbalance makes Vzz more positive, but uneven p orbitals, which aren't counted, often outweigh it.", "Where the asymmetry is near 1, Vzz's sign and axis say little."]}, "run_times": {"this_property": ["Our DFT code, r²SCAN single point with electric field gradients (22 atoms, 96 k-points): 17 s on 16 vCPUs (AMD EPYC).", "Our DFT code, r²SCAN single point (22 atoms, 96 k-points): 20 s on 16 vCPUs (AMD EPYC).", "Together these used 9.9 vCPU-minutes."]}}